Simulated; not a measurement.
{"material": "amorphous Si₉₄Y₆ oxynitride with 48% N", "nominal_atomic_percent": {"N": 29.46, "O": 31.91, "Si": 36.31, "Y": 2.32}, "how_its_cells_were_made": "The learned potential PET-MAD-S 1.6 cooled 6 melts of about 98 atoms (starting temperature 3700 to 4400 K) at 82 to 96 K/ps, with its pressure corrected to DFT's, to 45% of their starting temperature, and then to 300 K in a few ps. VASP, in r²SCAN+rVV10 without spin, then relaxed each glass's atoms and volume at 0 K. Springs kept the hot anions from pairing. So fast a quench leaves more disorder than a real glass has, and the composition may really crystallise or unmix.", "cell": "Number 5 of 6. One cell's values scatter about the glass's.", "atoms_in_the_cell": {"N": 28, "O": 31, "Si": 35, "Y": 2}, "structure": {"method": "A learned potential's quench, last relaxed in r²SCAN+rVV10 by our DFT code.", "cubic_cell_side_angstrom": 10.782, "positions_angstrom": {"N": [[6.56, 0.87, 6.95], [2.62, 6.69, 5.51], [3.96, 10.53, 0.18], [10.43, 8.63, 9.94], [10.52, 3.83, 3.42], [1.99, 0.72, 7.42], [10.45, 9.2, 4.23], [8.33, 10.16, 8.62], [2.23, 9.26, 9.08], [6.45, 8.77, 6.89], [6.1, 1.09, 1.54], [2.38, 4.56, 3.87], [1.15, 7.32, 0.52], [3.44, 4.95, 8.17], [2.85, 9.46, 6.26], [8.51, 5.08, 1.98], [8.3, 2.03, 2.93], [9.12, 6.21, 10.4], [4.44, 7.21, 7.07], [4.12, 4.3, 5.96], [4.9, 7.9, 4.53], [8.49, 10.19, 5.73], [10.74, 0.94, 5.54], [6.73, 6.56, 8.6], [10.78, 9.5, 7.25], [6.9, 4.12, 0.33], [4.43, 10.69, 8.19], [3.33, 6.83, 2.52]], "O": [[1.64, 2.3, 2.48], [0.88, 1.81, 10.37], [6.69, 9.76, 0.06], [10.75, 2.52, 7.98], [0.97, 6.92, 3.34], [1.53, 4.87, 1.5], [5.99, 6.44, 2.27], [1.55, 6.73, 8.75], [9.48, 6.44, 4.16], [1.69, 2.9, 5.98], [4.53, 2.42, 8.28], [8.05, 4.27, 4.43], [3.2, 5.85, 10.65], [1.25, 4.25, 9.56], [4.87, 8.42, 9.42], [6.2, 2.47, 4.79], [6.58, 1.23, 9.56], [5.2, 9.01, 2.06], [9.08, 7.65, 7.95], [4.36, 2.96, 0.6], [9.61, 3.51, 10.36], [8.57, 5.15, 7.81], [9.71, 7.81, 1.93], [6.18, 4.12, 7.5], [6.12, 3.72, 2.61], [4.22, 1.08, 5.63], [7.43, 8.23, 4.29], [8.57, 0.67, 0.45], [6.79, 6.2, 5.87], [8.16, 10.22, 2.73], [6.27, 10.62, 4.43]], "Si": [[6.8, 5.11, 1.83], [0.19, 2.99, 9.55], [7.04, 5.45, 7.29], [2.34, 6.31, 3.88], [0.78, 1.74, 6.78], [2.76, 3.75, 5.23], [7.26, 3.05, 3.74], [3.85, 9.71, 9.48], [1.27, 8.02, 9.75], [7.77, 0.81, 1.92], [5.57, 1.15, 8.3], [6.4, 7.74, 5.45], [8.46, 6.46, 8.83], [7.64, 0.05, 10.04], [3.47, 0.2, 6.78], [7.46, 10.18, 7.08], [2.33, 5.41, 9.34], [9.27, 4.95, 3.53], [5.86, 1.04, 5.41], [4.88, 7.58, 2.8], [5.87, 2.8, 1.02], [2.33, 6.28, 1.18], [7.72, 9.82, 4.24], [10.21, 10.07, 5.63], [1.62, 9.8, 7.54], [3.53, 5.85, 6.7], [5.41, 10.27, 0.99], [3.68, 8.06, 5.76], [10.31, 7.71, 3.5], [5.65, 7.79, 8.14], [9.67, 9.05, 8.49], [4.6, 3.85, 7.59], [8.65, 4.61, 0.29], [1.25, 3.89, 2.75], [10.16, 7.44, 0.43]], "Y": [[10.45, 1.56, 3.46], [2.7, 1.63, 0.6]]}}, "density": {"method": "The volume that VASP's r²SCAN+rVV10 gave after the learned potential's quench.", "known_error": "It was 4% from the measured density (root mean square) in 45 oxide glasses and dense films.", "g_per_cm3": 2.71}, "thermal_conductivity": {"method": "Calculated by the harmonic theory of Allen and Feldman, in r²SCAN+rVV10 without spin, by our plane-wave PAW DFT code. That relaxed the cell's atoms again at its volume, to 0.003 eV/Å, and found its force constants by perturbation theory, at 500 eV and Γ. They were interpolated to 4×4×4 wavevectors, with the long-ranged forces of the Born charges. A mode's diffusivity sums its couplings to the others by the heat flux, and we gave that sum's delta function a Gaussian's standard deviation of 1.7 meV, which is four spacings of the lower half of the modes. The modes have Bose–Einstein statistics, and the structure is frozen at every temperature. Anharmonicity, the long free paths of sound waves, any electrons' heat and a film's interfaces are left out.", "known_error": "It usually reads low, and it failed its check on films. For about 55 bulk oxide glasses at room temperature, it gave a median 0.8 of the measured value, and 0.65 to 1.1 for eight in ten. About a quarter of those were measured as diffusivities, which we multiplied by our own heat capacities. For 19 oxide and nitride films the median was 0.8 too, but that range was 0.5 to 1.6, and it predicted the changes between one laboratory's films no better than assuming none. In–Zn and In–Ga–Zn oxides read 0.45 to 0.75, and no oxide of Hf or Zr could be checked. Other temperatures are nearly unchecked, and the cold values can be much lower still, as Si₃N₄'s was at 100 K.", "at_300_k_w_per_m_k": 0.959, "along_x_y_and_z_at_300_k_w_per_m_k": [0.964, 0.898, 1.01], "by_temperature_w_per_m_k": {"100 K": 0.393, "150 K": 0.598, "200 K": 0.753, "250 K": 0.869, "300 K": 0.959, "400 K": 1.08, "500 K": 1.16, "600 K": 1.21}}, "dielectric_response": {"method": "Perturbation theory in r²SCAN+rVV10 by our DFT code, on a shifted 2×2×2 mesh, with the ions' part from the harmonic modes at Γ. One soft mode can dominate that part in a cell.", "known_error": "These weren't themselves checked against measurements. In 356 oxide cells both constants were a median 2% above those of a method in VASP, whose static constant erred by about 25% against measured oxides. That one was 1.6 to 1.8 times too high for five of nine films with much La or Zr, and only 0.4 to 0.6 of the four highest measured constants, those of Nb₂O₅, SrTa₂O₆, LaLuO₃ and a bismuth borate.", "electronic_dielectric_constant": 3.0, "static_dielectric_constant": 5.95, "mean_born_charges_e": {"N": -2.18, "O": -1.82, "Si": 3.16, "Y": 3.45}}, "run_times": ["r²SCAN+rVV10 relaxation, perturbation theory with a field and Allen–Feldman sums in our DFT code (96 atoms): 324 s on 16 vCPUs (AMD EPYC)."]}